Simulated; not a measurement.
{"formula": "Ca2ScSbO6", "space_group": "P2_1/c", "property": "point defect", "of": {"defect": "Si on Sb's site"}, "method": {"name": "HSE06 supercell at one k-point, with the atoms held where r²SCAN left them after a search in PBEsol, and corrected for its size", "program": "VASP 6.6.1, with our DFT code for the band gap and the permittivities, and pydefect 0.10.1 for the correction", "known_error": "Only two deep acceptors' levels were checked, which were 0.06 and 0.13 eV deeper than measured; it binds localised holes less deeply than our study in r²SCAN, by up to 2 eV in the widest gaps."}, "notes": ["Charges from +3 to −1 were calculated, in a supercell of 80 atoms whose images lie 11.0 Å apart. There, at one mean-value k-point, away from Γ, VASP relaxed 19 defect structures with PBEsol, and then, with r²SCAN, the best at each charge that the defect held. A relaxation stops, often at its first step in the second functional, once it is predicted to gain under 4 meV more in the first or 8 meV in the second, and that gain is counted. One that runs out of steps may have up to 50 meV left. The size correction (after Kumagai and Oba) uses a static permittivity of 16 to 21 by axis.", "VASP then ran HSE06 on six of the defect's structures and on the perfect cell, with the atoms held. Those are the states that were stable in r²SCAN or might become so, and the hybrid hasn't tested any other charge. The valence-band top is the perfect cell's highest level, moved by r²SCAN's step from its k-point to the true top, and the gap of 5.8 eV is HSE06's by our DFT code. These values leave out spin–orbit coupling, which hardly changes the ground state's gap.", "Only the nearest neighbours are listed, so longer bonds may be left out.", "The remaining notes are on the crystal's structure and ground state.", "The gap in r²SCAN is typically 20 to 30% too narrow, by our tests."], "caution": "Some of these results are doubtful; see the notes after them.", "structure": {"cell": {"a": 5.49, "b": 5.643, "c": 9.582, "beta": 124.96}, "sites": [["Ca", "4e", 0.2624, 0.05, 0.7497], ["Sc", "2a", 0, 0, 0], ["Sb", "2d", 0.5, 0, 0.5], ["O", "4e", 0.1615, 0.0329, 0.2574], ["O", "4e", 0.2583, 0.6974, 0.049], ["O", "4e", 0.3582, 0.211, 0.0519]], "relaxed_in": "r²SCAN", "starting_structure": "a calculated one from the Materials Project"}, "values": {"host_band_gap_eV": 5.78, "stable_charges": null, "transition_levels": [{"charges": "+2/0", "above_valence_band_eV": null, "below_conduction_band_eV": null}, {"charges": "0/-1", "above_valence_band_eV": 1.29, "below_conduction_band_eV": 4.49}]}, "ground_state": {"method": "r²SCAN", "program": "our DFT code", "energy_above_hull_meV_per_atom": 0, "magnetic_order": "none"}, "notes_on_the_results": {"notes": ["The study in r²SCAN has these doubts. At a charge of +1, but for the move of the valence-band top to HSE06's, holes are bound hardly more deeply than in the perfect crystal, if at all, and may lie on the host. So that charge isn't counted. By this method a hole also traps itself in the perfect crystal, by 0.64 eV, so no more than the rest of its depth binds it to the defect. Whether a charge more positive than 0 is stable isn't known, since that turns on an energy that this method can't give. The hybrid ran only on its structures, so a level beside a charge of +1 isn't settled here either.", "As the Fermi level rises through the gap, the defect's charge seems to go from +2 to 0, then −1. (+2/0) isn't settled, and came out 1.00 eV above the valence-band top and 4.78 eV below the conduction-band bottom. It takes more than one electron at once (negative U), and there the charge +1 lies 0.45 eV higher. (0/−1) lies 1.29 eV above the valence-band top and 4.49 eV below the conduction-band bottom.", "Counting from the valence-band top, the study from r²SCAN's energies, in the same gap, has (+3/+2) at 0.15 eV; (+2/+1) at 0.79 eV; (+1/0) unsettled at 0.90 eV; (0/−1) at 1.60 eV. That study's energy at a charge of 0 isn't plain r²SCAN's, whose self-interaction tends to spread a carrier. The trapped hole's energy is taken from its orbital, as calculated in the same structure without that carrier. Not all of that study's levels are settled.", "At a charge of −1, it has 6 O at 1.84 Å, where Sb had 6 O at 1.99 Å. At a charge of 0, with one unpaired electron and 87% of the atoms' spin on two O, it has 6 O at 1.78 to 1.86 Å, where Sb had 6 O at 1.99 Å. At a charge of +2, with one unpaired electron and 62% of the atoms' spin on two O, it has 6 O at 1.69 to 1.91 Å, where Sb had 6 O at 1.99 Å, and lies 0.3 Å off the site, and one O atom has moved 0.8 Å off its site, and two O have formed a bond of 1.50 Å.", "At a charge of +2, HSE06 leaves a force of 1.1 eV/Å, net of any in the perfect cell, on an atom, so that state might gain up to some tenths of an eV by relaxing. With self-interaction taken out, the study in r²SCAN traps a hole 1.60 eV from the valence-band top, at a charge of 0. Methods can differ by half an eV or more on such a carrier, even on one structure.", "In r²SCAN another spin lay about as low at a charge of +2. The hybrid wasn't run with that spin, so such a charge may be more stable than it seems here.", "HSE06 often makes so wide a gap too narrow, by a few tenths of an eV or, in the widest, by over 2 eV, so levels may lie further from one edge or both than is given, and one just inside the true gap may be missed."]}, "run_times": {"this_property": ["Our DFT code, r²SCAN single point (20 atoms, 36 k-points): 13 s on 4 vCPUs (AMD EPYC).", "Our DFT code, HSE06 single point with band energies (20 atoms, 24 k-points, bands at 1 k-point): 56 s on 16 vCPUs (AMD EPYC).", "Our DFT code, r²SCAN single point with band energies (20 atoms, 72 k-points, bands at 4 k-points): 20 s on 4 vCPUs (AMD EPYC).", "Our DFT code, r²SCAN DFPT Γ-point phonons, permittivity and Born charges with their ground state (20 atoms, 36 k-points, further k-points of its own for the field's response): 42 s on 16 vCPUs (AMD EPYC).", "pydefect, finite-size charge corrections, 33 runs: 2 to 4 s each on 4 vCPUs, summing to 81 s.", "Its runs, timed or not, include those on the perfect crystal, and the semilocal search for the defect's structures."]}}